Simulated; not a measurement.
{"formula": "Rh5AuGa4", "space_group": "P4/mmm", "property": "plasma frequency and Fermi velocity", "method": {"name": "r²SCAN", "program": "Our DFT code and BoltzTraP2 26.3.1", "known_error": "In our tests on 28 metals, its plasma frequencies missed the measured ones by 13% in the median and were mostly too high, most of all in the magnets Fe and FeSn, at 1.7 and 2.6 times the measured."}, "notes": ["BoltzTraP2 interpolated the bands from 366 irreducible k-points. The sums over the Fermi surface are at 300 K, without spin–orbit coupling. The plasma frequency is Drude's, unscreened. All electrons are taken to have one mean free path λ, which isn't calculated. Correlations that make electrons heavier are left out."], "values": {"plasma_frequency_eV": 4.13, "rms_fermi_velocity_1e5_m_per_s": 5.49, "resistivity_times_mean_free_path_1e-16_ohm_m2": 18.0, "lowest_plasma_frequency_eV": 3.19, "highest_plasma_frequency_eV": 4.52, "resistivity_times_mean_free_path_along_best_axis_1e-16_ohm_m2": 15.2, "resistivity_times_mean_free_path_along_worst_axis_1e-16_ohm_m2": 28.8}, "structure": {"cell": {"a": 2.993, "c": 15.613}, "sites": [["Rh", "1a", 0, 0, 0], ["Rh", "2g", 0, 0, 0.1901], ["Rh", "2g", 0, 0, 0.3784], ["Au", "1d", 0.5, 0.5, 0.5], ["Ga", "2h", 0.5, 0.5, 0.0974], ["Ga", "2h", 0.5, 0.5, 0.293]], "relaxed_in": "r²SCAN", "starting_structure": "a calculated one from the Open Quantum Materials Database"}, "ground_state": {"method": "r²SCAN", "program": "our DFT code", "energy_above_hull_meV_per_atom": 0, "magnetic_order": "none"}, "repeats": [{"of": "a sum over the Fermi surface", "report": ["Fermi surface at 300 K, on the structure that our DFT code relaxed, by BoltzTraP2 on VASP's bands in r²SCAN without spin–orbit coupling.", "The plasma frequency is 4.52 eV in the ab plane and 3.19 along c, with a root mean square of 4.13. The root-mean-square velocity is 5.50 × 10⁵ m/s. On its own k-mesh and at 300 K, this sum has 0.30 states per eV and atom at the Fermi level.", "With one mean free path for all electrons, the resistivity times that path is 15.2 × 10⁻¹⁶ Ω m² in the ab plane and 28.9 along c, with a harmonic mean of 18.0.", "Each run chooses its own uniform k-mesh, which here has 3,872 points, so part of any difference from another run may be the mesh's."], "run_times": {"this_calculation": ["BoltzTraP2, band interpolation and Boltzmann transport, 3 runs (10 atoms): from 6 s (11 bands, 63 irreducible k-points) to 10 s (12 bands, 156 irreducible k-points) on 4 vCPUs (AMD EPYC), summing to 24 s."]}}], "notes_on_the_results": {"notes": ["The plasma frequency is 4.52 eV in the ab plane and 3.19 along c, with a root mean square of 4.13. On their own k-mesh, these sums have 0.30 states per eV and atom at the Fermi level.", "The resistivity times λ is 15.2 × 10⁻¹⁶ Ω m² in the ab plane and 28.8 along c, with a harmonic mean of 18.0."]}, "run_times": {"this_property": ["Our DFT code, r²SCAN single point with band energies (10 atoms, 324 k-points, bands at 63 k-points): 14 s on 4 vCPUs (AMD EPYC).", "Our DFT code, r²SCAN single point with band energies, 4 runs (10 atoms, 324 k-points): from 6 s (bands at 156 k-points) to 17 s (bands at 366 k-points) on 16 vCPUs (AMD EPYC), summing to 56 s.", "BoltzTraP2, band interpolation and Boltzmann transport, 3 runs (10 atoms): from 5 s (11 bands, 63 irreducible k-points) to 8 s (14 bands, 366 irreducible k-points) on 4 vCPUs (AMD EPYC), summing to 21 s.", "Together these used 17 vCPU-minutes."]}}